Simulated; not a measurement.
{"formula": "NpPd3", "space_group": "Pm-3m", "property": "surface energy and work function", "of": {"face": "(1 1 0)", "termination": "half a plane of Pd, with NpPd at 1.46 Å beneath it as cut"}, "method": {"name": "r²SCAN on a slab", "program": "dft", "known_error": "In our r²SCAN tests on four faces of Fe and Ni, work functions were 0.25 to 1.0 eV too low, and Fe's mean surface energy matched measurement; other magnets' are untested."}, "notes": ["The slab was started in the crystal's magnetic order, and no other was tried at the face.", "Its f electrons can settle in other orbitals than the crystal's, which isn't checked directly. In our tests that moved a metal's surface energy by about 0.1 J/m², and made an oxide's far too high.", "The surface stress is rough: in our test on one face of a metal, it went from 0.8 to 1.9 N/m with the mesh and the thickness.", "The moments are sizes, for each element's outermost atoms, however deep those lie. Each is within a sphere whose radius is about 0.4 of its atom's shortest bond, so a change in that bond at the face changes the value by that alone.", "The cut leaves half of one plane on each side, and a face that ends in a whole plane can have very different values.", "The cut breaks 24.9 Np–Pd (2.92 Å) and 24.9 Pd–Pd (2.92 Å) bonds per nm², for the two new faces together.", "The slab is bare and stoichiometric. A learned potential (PET-OMat) chose its cut and starting positions, from which r²SCAN relaxed it. A reconstruction may have been missed, and no other thickness was tried.", "The values leave out spin–orbit coupling.", "The remaining notes are on the crystal's structure and ground state.", "A partly filled 5f shell has several states in r²SCAN, and a calculation can end in one that is up to 0.1 eV per atom above the lowest, with another gap and another ranking of the magnetic orders. In our tests, r²SCAN's volumes for metals with moments on uranium, plutonium or americium ran from 6% too small to 15% too large.", "The ground state's moments on neptunium are the spins alone, without the orbital moments that spin–orbit coupling brings. The real moments on neptunium, and their order, may be quite different, and in many such metals they vanish.", "DFT can miss strong correlation in the 5f bands of neptunium, so the real states at the Fermi level may be quite different.", "r²SCAN can give a metal moments that are too large, or that the real one lacks, and can choose the wrong order."], "caution": "Some of these results are doubtful; see the notes after them.", "structure": {"cell": {"a": 4.126}, "sites": [["Np", "1a", 0, 0, 0], ["Pd", "3c", 0, 0.5, 0.5]], "relaxed_in": "r²SCAN", "starting_structure": "a measured one from the Crystallography Open Database", "slab": {"atoms": 32, "thickness_A": 11.7, "surface_cell": {"a": 5.83, "b": 8.25, "gamma": 90.0}}}, "values": {"surface_energy_J_per_m2": 1.57, "work_function_eV": 3.7, "tensile_surface_stress_averaged_over_directions_N_per_m": 1.9, "outer_atoms_move_out_from_slab_middle_A": {"Pd": -0.25}, "moment_within_spheres_of_topmost_atoms_μB": {"Np": 3.62}, "their_moment_within_spheres_in_the_crystal_μB": {"Np": 3.23}}, "ground_state": {"method": "r²SCAN", "program": "dft", "energy_above_hull_meV_per_atom": 0, "magnetic_order": "antiferromagnetic"}, "notes_on_the_results": {"notes": ["The crystal itself has a stress across the face that comes to 1.3 N/m, so the surface stress may be off by about as much.", "Another cut of this face gives 1.69 J/m², as the mean of its two sides.", "The remaining notes are on the crystal's structure and ground state.", "Spin–orbit coupling takes the ground state's density of states at the Fermi level from 0.41 to 1.03 per eV per atom. So large a change may come from a sharp peak, and is then unreliable."]}, "run_times": {"this_property": ["The learned potential PET-OMat, first guess at the structure, which DFT may not use (8 atoms): 14 s on 4 vCPUs (Intel Xeon).", "The learned potential PET-OMat, screening and relaxations of candidate slabs, 3 runs (at most 96 atoms): from 34 s (1 face) to 88 s (8 faces) on 16 vCPUs (AMD EPYC), summing to 2.6 min.", "r²SCAN relaxation in a fixed cell (24 atoms, 49 k-points, spin-polarised, cell with vacuum, 4 steps): 37 min on 4 vCPUs (Intel Xeon Platinum 8259CL).", "r²SCAN relaxation in a fixed cell, 2 runs (spin-polarised, cell with vacuum): 6.5 min (24 atoms, 49 k-points, 3 steps) and 31 min (32 atoms, 35 k-points, 4 steps) on 16 vCPUs (AMD EPYC).", "r²SCAN relaxation in a fixed cell (32 atoms, 35 k-points, spin-polarised, cell with vacuum, 4 steps): 66 min on 32 vCPUs (AMD EPYC).", "r²SCAN single point, 4 runs (spin-polarised): from 66 s (8 atoms, 1,400 k-points) to 29 min (32 atoms, 70 k-points, cell with vacuum) on 16 vCPUs, summing to 40 min.", "r²SCAN single point, 2 runs (8 atoms, spin-polarised): 29 s (1,600 k-points) and 7.8 min (1,610 k-points) on one H100 GPU.", "r²SCAN single point (32 atoms, 70 k-points, spin-polarised, cell with vacuum): 48 min on 32 vCPUs (Intel Xeon).", "r²SCAN single point, with its SCF unconverged, 2 runs (spin-polarised): 16 min (8 atoms, 1,610 k-points) and 35 min (32 atoms, 70 k-points, cell with vacuum) on 16 vCPUs.", "r²SCAN relaxation in a fixed cell, with its SCF unconverged (32 atoms, 35 k-points, spin-polarised, cell with vacuum): 35 min on 16 vCPUs (AMD EPYC).", "Together these used 108 vCPU-hours and 8.3 min of an H100.", "These runs were for 4 cuts of its faces together."]}}